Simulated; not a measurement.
{"reaction": "[Ag(CH₂N₅)(H₂O)] + CH₂N₅⁻ ⇌ [Ag(CH₂N₅)₂]⁻ + H₂O", "what": "Binding of CH₂N₅⁻, to give Ag(I) with 2 × 5-aminotetrazolate, at a net charge of −1", "ligand": {"name": "5-aminotetrazolate", "as_a_neutral_molecule": "CH₃N₅", "SMILES_without_its_movable_protons,_and_with_its_donors_numbered": "Nc1[n-:1][n:2][n:3][n:4]1"}, "about": "An equilibrium in water at 25 °C and infinite dilution, of the sort that decides what wet etches, cleans and polishes dissolve and keep in solution. A complex here has one central atom, and is given in its lowest form found, with whatever number of bound waters that has. Ions and ligands are crossed to fill series, so many of these species would really precipitate, polymerise or react further, or form too slowly to be seen, and none of that is considered.", "series": ["Binding of CH₂N₅⁻, to give M(I) with 2 × 5-aminotetrazolate, at a net charge of −1", "Binding of L, with a charge of −1, to give Ag(I) with 2 × L, at a net charge of −1", "Binding of CH₂N₅⁻, to give Ag(I) with n × 5-aminotetrazolate, at a net charge of +1 − n"], "method": {"solvent": "There are two models of the water, both inside a continuum. The fuller one gives each solute 12 explicit outer waters, beyond any that are bound to its centre. The other has no outer waters. The continuum has no hydrogen bonds, and hydrates small or highly charged ions too weakly, so without outer waters a reaction that neutralises charge is often too favourable by many powers of ten.", "structures": "The learned potential OrbMol-v2, with a cheap continuum and corrections from DFT, searched the number of bound waters, the donors, the protons' places, the shape and the conformation. The lowest forms were then relaxed in B3LYP-D4 by PySCF, in C-PCM water with SMD's radii, with def2-SVP on H to F, def2-TZVP on heavier atoms (less the main groups' f functions), and diffuse functions on N, chalcogens and halogens. They were ranked by their free energy in ωB97M-V, the main method, less 8 kJ/mol for each bound water, which is our estimate of its gain from outer waters. The lowest was given outer waters, as were any close second and any likely form with one or two more bound waters, which may last only among outer ones. The lowest of those was then taken, by that method and the potential's vibrations, or by DFT's own where those were in doubt. It's used in every method. The model with no outer waters uses the form from which that cluster was begun, which needn't be its own lowest. Except under its clusters, a species is described below as it is with no outer waters.", "outer_waters": "The learned potential searched about 250 arrangements of the outer waters on that form, and B3LYP-D4 relaxed the whole of the likeliest cluster in which the solute keeps its protons and ligands. Its vibrations are from one-sided differences of DFT's forces, less the potential's estimate of their anharmonic error. A solute X has the chemical potential of X(H₂O)₁₂, less that of (H₂O)₁₂ at a twelfth of the liquid's concentration. One minimum so stands for the liquid's many arrangements. Bound waters may come off as it relaxes, which leaves more than 12 outer ones, and those further ones are subtracted at water's own chemical potential. The solute's conformation isn't searched again among the waters, so it may keep an inner hydrogen bond that they would really open. A free ligand, or an ion with only water's ligands, usually has the mean of two or three independent searches. Any CCSD(T) value with outer waters is ωB97M-V's, plus what CCSD(T) changes in the reaction without them, in which each proton is for this counted as H₃O⁺ less H₂O. There is none if a species has another form among the waters.", "free_energies": "All methods share the terms for nuclear motion: a rigid rotor with B3LYP-D4's unscaled harmonic vibrations, from differences of its forces, with Grimme's free-rotor entropy for modes under about 100 cm⁻¹. Small imaginary wavenumbers, which waters' nearly free turns often give, count as real. The terms include the spin's multiplicity and the symmetry number, which for a complex and its clusters is that of its donors on the nearest ideal polyhedron, halved if it's chiral and its ligand isn't. A linear complex has the whole molecule's, if that is larger. Other forms, conformers and orbital degeneracy aren't counted. Solutes are at 1 mol/L, and water is the pure liquid.", "energies": "Final energies are single points by PySCF, in the def2-TZVPD basis with density fitting, in SMD's continuum of water at 25 °C, with SMD18's radii for Br and I and at least 2 Å for each metal. Elements past Kr have def2's scalar-relativistic core potentials, and there is no other relativity, no spin–orbit coupling and no counterpoise correction. The second continuum is C-PCM, with 1.2 times the van der Waals radii (1.32 Å for H, and at least 2.4 Å for metals) and no surface tensions. The values in a vacuum are on the same structures. There most ions with two or more negative charges don't bind their last electrons, which only the basis holds in. CCSD(T) is a composite estimate of its basis limit in a vacuum, with ωB97M-V's solvation energy added: Hartree–Fock in quadruple zeta, MP2's correlation extrapolated from triple and quadruple zeta (both by PySCF), and Psi4's DLPNO-CCSD(T) less its local MP2 in triple zeta, with its normal cut-offs, but for a tight one on pairs and looser ones on triples. The bases are jun-cc-pV(n+d)Z for H, B to F and Al to Cl, cc-pwCVnZ for the d block, and aug-cc-pwCVnZ less its highest diffuse shell for the heavier p block, with core potentials from Cu on. The d block's outer cores and the heavier p block's d shells are correlated, and other cores are frozen. On 14 small reactions of ours, the local approximation was 0.014 eV (0.6% of their mean size) from canonical CCSD(T) on average, and at most 0.04 eV (3%), and bound every complex a little too weakly.", "water": "With outer waters, a water molecule's chemical potential is the step from (H₂O)₁₂ to (H₂O)₁₃, by the means of about 16 searches of each. Without them, it's that of one molecule in the continuum, at 55.34 mol/L.", "properties": "Charges, spins and Wiberg's bond orders are of ωB97M-V's orbitals in SMD, in intrinsic atomic orbitals that are built on the free atoms' Hartree–Fock orbitals. The frontier levels are that calculation's too, where the lowest empty one is often a diffuse state, and the dipole is about the centre of mass.", "tests": "Of 464 species that were searched again with twice the starts, 13 came out over 14 kJ/mol lower with outer waters, which is 2.5 powers of ten in a constant, and 13 as much higher. The largest fall was 25 kJ/mol. Of 925 searches of outer waters on ions that had several, 1 ended over 25 kJ/mol above their middle one, or the lower of two. Such a stray is left out, but wouldn't be noticed in a complex with a ligand, which nearly always has only one. In 189 reactions with no outer waters, ωB97M-V/def2-QZVPPD was 2.9 kJ/mol from the main method on average (4.2% of their free energies' mean size). In 189 reactions with no outer waters, ωB97M-V by Psi4 was 0.9 kJ/mol from the main method on average (1.3% of their free energies' mean size).", "runs": "The runs below include those on rival forms, whose warnings needn't apply to the forms that are used."}, "free_energy's_parts_kJ_per_mol": {"ωB97M-V energy in a vacuum": -211.3, "ωB97M-V SMD solvation": 148.1, "B3LYP-D4 nuclear motion, with spin and symmetry": 26.1, "total with no outer waters": -37.1, "ωB97M-V change to the model with outer waters": 8.1, "total with 12 outer waters": -29.0}, "species": [{"species": "[Ag(CH₂N₅)(H₂O)]", "spin": "singlet", "coordination_number": 2, "shape": "linear", "opposite_each_other": ["H₂O and ring N (like atom 1) of CH₂N₅"], "bonds_to_the_centre": [{"donor": "ring N (like atom 1) of CH₂N₅", "B3LYP-D4_lengths_Å": [2.086], "ωB97M-V_bond_orders": [0.33]}, {"donor": "H₂O", "B3LYP-D4_lengths_Å": [2.174], "ωB97M-V_bond_orders": [0.18]}], "ωB97M-V_charges_e": {"Ag": 0.7, "CH₂N₅": -0.8, "H₂O": 0.1}, "most_positive_proton": {"on": "O", "ωB97M-V_charge_e": 0.44, "B3LYP-D4_bond_length_Å": 0.972}, "ωB97M-V_levels_eV": {"highest filled": -8.691, "lowest empty": 0.525}, "ωB97M-V_dipole_D": 17.38, "ωB97M-V_SMD_solvation_energy_kJ_per_mol": -154.9, "CCSD_T1_diagnostic": 0.014, "B3LYP-D4_zero_point_energy_kJ_per_mol": 201.8, "symmetry_number": 1, "searched": {"relaxations by the learned potential": 660, "constitutions ranked by DFT": 67, "forms that DFT began to relax": 17}, "other_forms": [{"form": "[Ag(CH₂N₅)(H₂O)]", "spin": "singlet", "shape": "linear", "donors": {"ring N (like atom 2) of CH₂N₅": 1, "H₂O": 1}}], "forms_compared_with_outer_waters": {"about": "Each is from its own search, and as DFT left it. Their free energies are by ωB97M-V and the learned potential's vibrations, and are unsure by about 10 kJ/mol. ", "forms": [{"form": "[Ag(CH₂N₅)(H₂O)]", "spin": "singlet", "shape": "linear", "donors": {"ring N (like atom 1) of CH₂N₅": 1, "H₂O": 1}, "free_energy_kJ_per_mol": 0}, {"form": "[Ag(CH₂N₅)(H₂O)₂]", "spin": "singlet", "shape": "T-shaped", "donors": {"ring N (like atom 2) of CH₂N₅": 1, "H₂O": 2}, "free_energy_kJ_per_mol": 2}]}, "its_clusters_with_outer_waters": [{"hydrogen_bonds_given_to_the_outer_waters": 3, "hydrogen_bonds_taken_from_them": 4, "ωB97M-V_charge_on_them_e": -0.08, "B3LYP-D4_bonds_to_the_centre_Å": {"ring N (like atom 1) of CH₂N₅": [2.097], "H₂O": [2.148]}, "ωB97M-V_chemical_potential_less_that_with_no_outer_waters_kJ_per_mol": 1.1}]}, {"species": "CH₂N₅⁻", "spin": "singlet", "most_positive_proton": {"on": "N", "ωB97M-V_charge_e": 0.323, "B3LYP-D4_bond_length_Å": 1.018}, "ωB97M-V_most_negative_donor's_charge_e": -0.46, "ωB97M-V_levels_eV": {"highest filled": -8.246, "lowest empty": 1.527}, "ωB97M-V_dipole_D": 6.86, "ωB97M-V_SMD_solvation_energy_kJ_per_mol": -283.6, "CCSD_T1_diagnostic": 0.0136, "B3LYP-D4_zero_point_energy_kJ_per_mol": 131.9, "symmetry_number": 1, "searched": {"relaxations by the learned potential": 176, "constitutions ranked by DFT": 1, "forms that DFT began to relax": 3}, "its_clusters_with_outer_waters": [{"hydrogen_bonds_given_to_the_outer_waters": 1, "hydrogen_bonds_taken_from_them": 5, "ωB97M-V_charge_on_them_e": -0.41, "ωB97M-V_chemical_potential_less_that_with_no_outer_waters_kJ_per_mol": 4.0}, {"hydrogen_bonds_given_to_the_outer_waters": 1, "hydrogen_bonds_taken_from_them": 6, "ωB97M-V_charge_on_them_e": -0.39, "ωB97M-V_chemical_potential_less_that_with_no_outer_waters_kJ_per_mol": 0.6}, {"hydrogen_bonds_given_to_the_outer_waters": 2, "hydrogen_bonds_taken_from_them": 6, "ωB97M-V_charge_on_them_e": -0.38, "ωB97M-V_chemical_potential_less_that_with_no_outer_waters_kJ_per_mol": 3.7}]}, {"species": "[Ag(CH₂N₅)₂]⁻", "spin": "singlet", "coordination_number": 2, "shape": "linear", "bonds_to_the_centre": [{"donor": "ring N (like atom 1) of CH₂N₅", "B3LYP-D4_lengths_Å": [2.084, 2.084], "ωB97M-V_bond_orders": [0.3, 0.3]}], "ωB97M-V_charges_e": {"Ag": 0.63, "CH₂N₅, on average": -0.81}, "most_positive_proton": {"on": "N", "ωB97M-V_charge_e": 0.336, "B3LYP-D4_bond_length_Å": 1.017}, "ωB97M-V_levels_eV": {"highest filled": -8.633, "lowest empty": 1.05}, "ωB97M-V_dipole_D": 8.69, "ωB97M-V_SMD_solvation_energy_kJ_per_mol": -259.6, "CCSD_T1_diagnostic": 0.0142, "B3LYP-D4_zero_point_energy_kJ_per_mol": 276.5, "symmetry_number": 2, "searched": {"relaxations by the learned potential": 308, "constitutions ranked by DFT": 32, "forms that DFT began to relax": 9}, "other_forms": [{"form": "[Ag(CH₂N₅)₂]⁻", "spin": "singlet", "shape": "linear", "donors": {"ring N (like atom 1) of CH₂N₅": 1, "ring N (like atom 2) of CH₂N₅": 1}}], "B3LYP-D4_harmonic_wavenumbers_cm⁻¹": "8i 33 35 107 109 152 163 185 276 292 299 320 320 446 446 539 542 680 685 755 756 769 769 1036 1036 1093 1094 1126 1127 1155 1158 1182 1183 1325 1326 1483 1483 1550 1551 1619 1621 3545 3545 3649 3650", "B3LYP-D4_atoms_Å": "Ag 0.000 0.000 0.000; N 1.179 -2.007 2.650; C 1.821 -2.109 1.442; N 1.470 -1.441 0.327; N 2.309 -1.877 -0.645; N 3.109 -2.754 -0.130; N 2.840 -2.934 1.181; H 1.728 -2.303 3.453; H 0.676 -1.137 2.808; N -3.486 0.348 0.411; C -2.803 1.405 -0.134; N -1.470 1.442 -0.323; N -1.200 2.678 -0.812; N -2.313 3.332 -0.905; N -3.348 2.572 -0.490; H -3.038 -0.560 0.319; H -4.481 0.328 0.202", "forms_compared_with_outer_waters": {"about": "Each is from its own search, and as DFT left it. Their free energies are by ωB97M-V and the learned potential's vibrations, and are unsure by about 10 kJ/mol. ", "forms": [{"form": "[Ag(CH₂N₅)₂]⁻", "spin": "singlet", "shape": "linear", "donors": {"ring N (like atom 1) of CH₂N₅": 2}, "free_energy_kJ_per_mol": 0}, {"form": "[Ag(CH₂N₅)₂]⁻", "spin": "singlet", "shape": "linear", "donors": {"ring N (like atom 1) of CH₂N₅": 1, "ring N (like atom 2) of CH₂N₅": 1}, "free_energy_kJ_per_mol": 10}]}, "its_clusters_with_outer_waters": [{"hydrogen_bonds_given_to_the_outer_waters": 2, "hydrogen_bonds_taken_from_them": 8, "ωB97M-V_charge_on_them_e": -0.43, "B3LYP-D4_bonds_to_the_centre_Å": {"ring N (like atom 1) of CH₂N₅": [2.091, 2.094]}, "ωB97M-V_chemical_potential_less_that_with_no_outer_waters_kJ_per_mol": 3.0}], "the_first_cluster's_B3LYP-D4_atoms_Å": "Ag 0.000 0.000 0.000; N 1.479 0.377 3.174; C 2.186 -0.304 2.234; N 1.759 -0.562 0.981; N 2.728 -1.303 0.405; N 3.679 -1.482 1.259; N 3.386 -0.874 2.420; H 2.008 0.699 3.979; H 0.750 1.019 2.844; N -3.435 -0.554 0.423; C -3.060 0.324 -0.556; N -1.792 0.603 -0.900; N -1.860 1.600 -1.810; N -3.101 1.898 -2.004; N -3.893 1.126 -1.235; H -2.781 -1.316 0.592; H -4.421 -0.848 0.398; O -0.602 2.333 2.270; H -1.535 2.013 2.384; H -0.498 3.033 2.933; O -4.866 3.025 0.837; H -5.547 3.568 0.376; H -4.624 2.361 0.162; O -6.343 -1.176 0.374; H -6.721 -0.915 1.227; H -6.566 -0.434 -0.239; O -0.469 3.658 -0.165; H -0.478 3.128 0.667; H -0.749 3.036 -0.862; O -6.440 4.535 -0.886; H -5.661 4.541 -1.499; H -7.127 4.037 -1.353; O -6.652 0.878 -1.456; H -7.042 1.682 -1.081; H -5.671 1.032 -1.422; O 5.097 -0.961 4.604; H 4.492 -0.913 3.816; H 5.854 -0.405 4.368; O -4.050 4.581 -2.275; H -3.756 3.645 -2.363; H -3.590 4.871 -1.452; O 2.308 -2.072 -2.267; H 2.486 -1.842 -1.321; H 1.734 -2.850 -2.226; O -2.887 4.992 0.237; H -2.017 4.544 0.113; H -3.492 4.291 0.564; O 6.097 -2.836 0.825; H 6.094 -3.113 -0.103; H 5.231 -2.368 0.949; O -3.173 1.440 2.565; H -3.270 0.670 1.962; H -3.782 2.103 2.186"}], "run_times": ["a search by a learned potential (OrbMol-v2, with a cheap continuum), with single points by B3LYP-D4 in C-PCM water in PySCF (15 atoms): 211 s on 16 vCPUs (Intel Xeon).", "relaxation of the likeliest forms by B3LYP-D4 in C-PCM water, in PySCF, 4 runs (15 to 23 atoms): 321 to 1,251 s each on 8 vCPUs (AMD EPYC).", "a search by a learned potential (OrbMol-v2, with a cheap continuum), with single points and forces by B3LYP-D4 in C-PCM water in PySCF, 3 runs (18 to 23 atoms): 252 to 957 s each on 16 vCPUs (AMD EPYC, Intel Xeon).", "a search by a learned potential (OrbMol-v2, with a cheap continuum), with single points by B3LYP-D4 in C-PCM water in PySCF, 2 runs (3 to 8 atoms): 18 to 96 s each on 8 vCPUs (AMD EPYC).", "relaxation of the likeliest forms by B3LYP-D4 in C-PCM water, in PySCF, 2 runs (3 to 8 atoms): 17 to 67 s each on 4 vCPUs (AMD EPYC).", "vibrations by B3LYP-D4 in C-PCM water, in PySCF, 2 runs (3 to 8 atoms): 5 to 66 s each on 4 vCPUs (AMD EPYC).", "def2-TZVPD single points in PySCF, in four functionals in SMD water, and in ωB97M-V also in C-PCM and a vacuum, 10 runs (3 to 17 atoms): 11 to 1,032 s each on 4 vCPUs (AMD EPYC, Intel Xeon).", "vibrations by B3LYP-D4 in C-PCM water, in PySCF, 4 runs (12 to 17 atoms): 99 to 394 s each on 16 vCPUs (AMD EPYC, Intel Xeon).", "a search for forms with more bound waters by a learned potential (OrbMol-v2, with a cheap continuum), with single points by B3LYP-D4 in C-PCM water in PySCF, 2 runs (18 to 23 atoms): 63 to 152 s each on 8 vCPUs (AMD EPYC, Intel Xeon).", "a search of outer waters by a learned potential (OrbMol-v2, with a cheap continuum), 9 runs (44 to 59 atoms): 637 to 1,694 s each on 32 vCPUs (AMD EPYC, Intel Xeon).", "relaxation with outer waters by B3LYP-D4 in C-PCM water, in PySCF, 8 runs (44 to 54 atoms): 413 to 1,068 s each on 16 vCPUs (AMD EPYC, Intel Xeon).", "def2-TZVPD single points in PySCF, in three functionals in SMD water, 5 runs (44 to 48 atoms): 691 to 1,004 s each on 16 vCPUs (AMD EPYC, Intel Xeon).", "def2-TZVPD single points in PySCF, in three functionals in SMD water, 4 runs (53 to 59 atoms): 685 to 1,218 s each on 32 vCPUs (AMD EPYC, Intel Xeon).", "vibrations with outer waters by B3LYP-D4 in C-PCM water, in PySCF, 8 runs (44 to 53 atoms): 1,156 to 2,411 s each on 32 vCPUs (AMD EPYC, Intel Xeon).", "relaxation with outer waters by B3LYP-D4 in C-PCM water, in PySCF (59 atoms): 1,204 s on 32 vCPUs (AMD EPYC)."]}